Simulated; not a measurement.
{"formula": "K4B10O15(OH)4", "space_group": "C2/c", "property": "point defect", "of": {"defect": "Ge on B's site", "site": ["B", "8f", 0.036, 0.34, 0.83]}, "method": {"name": "HSE06 supercell at one k-point, with the atoms held where r²SCAN left them after a search in PBEsol, and corrected for its size", "program": "VASP 6.6.1, with our DFT code for the band gap and the permittivities, and pydefect 0.10.1 for the correction"}, "notes": ["Only the nearest neighbours are listed, so longer bonds may be left out.", "The remaining notes are on the crystal's structure and ground state.", "The gap in r²SCAN is typically 20 to 30% too narrow, by our tests."], "caution": "Some of these results are doubtful; see the notes after them.", "values": {"host_band_gap_eV": 7.01, "stable_charges": [1, -1], "transition_levels": [{"charges": "+1/-1", "above_valence_band_eV": 4.39, "below_conduction_band_eV": 2.62}]}, "structure": {"cell": {"a": 18.021, "b": 6.852, "c": 13.239, "beta": 95.19}, "sites": [["K", "8f", 0.0611, 0.1333, 0.4326], ["K", "8f", 0.2162, 0.3907, 0.347], ["H", "8f", 0.0625, 0.3428, 0.2239], ["H", "8f", 0.1684, 0.0912, 0.8451], ["B", "8f", 0.036, 0.34, 0.83], ["B", "8f", 0.0828, 0.1569, 0.6879], ["B", "8f", 0.109, 0.3909, 0.9977], ["B", "8f", 0.1303, 0.1645, 0.1453], ["B", "8f", 0.2259, 0.4038, 0.0993], ["O", "4e", 0, 0.5392, 0.25], ["O", "8f", 0.019, 0.2063, 0.6299], ["O", "8f", 0.0731, 0.4598, 0.9104], ["O", "8f", 0.0887, 0.2327, 0.0495], ["O", "8f", 0.0939, 0.2267, 0.233], ["O", "8f", 0.0957, 0.2191, 0.7866], ["O", "8f", 0.136, 0.0474, 0.6455], ["O", "8f", 0.1739, 0.4949, 0.0317], ["O", "8f", 0.2049, 0.0123, 0.8883], ["O", "8f", 0.2089, 0.2414, 0.1503]], "relaxed_in": "r²SCAN", "starting_structure": "a measured one from the Crystallography Open Database"}, "ground_state": {"method": "r²SCAN", "program": "our DFT code", "energy_above_hull_meV_per_atom": 0, "magnetic_order": "none"}, "notes_on_the_results": {"notes": ["Charges from +1 to −1 were calculated, in a supercell of 148 atoms whose images lie 9.6 Å apart. There, at one mean-value k-point, away from Γ, VASP relaxed twelve defect structures with PBEsol, and then, with r²SCAN, the best at each charge that the defect held. A relaxation stops, often at its first step in the second functional, once it is predicted to gain under 4 meV more in the first or 8 meV in the second, and that gain is counted. One that runs out of steps may have up to 50 meV left. The size correction (after Kumagai and Oba) uses a static permittivity of 4.8 to 5.6 by axis. Of three sites it is on the one that is lowest at a charge of +1, by 0.32 and 0.33 eV in PBEsol. Its other charges were started only there, and on another site its levels may differ. Of the five sites that B has, only three were calculated.", "VASP then ran HSE06 on three of the defect's structures and on the perfect cell, with the atoms held. Those are the states that were stable in r²SCAN or might become so, and the hybrid hasn't tested any other charge. The valence-band top is the perfect cell's highest level, moved by r²SCAN's step from its k-point to the true top, and the gap of 7.0 eV is HSE06's by our DFT code.", "As the Fermi level rises through the gap, the defect's charge goes from +1 to −1. (+1/−1) lies 4.39 eV above the valence-band top and 2.62 eV below the conduction-band bottom. It takes more than one electron at once (negative U), and there the charge 0 lies 0.27 eV higher.", "Counting from the valence-band top, the study from r²SCAN's energies, in the same gap, has (+1/−1) at 4.28 eV.", "At a charge of +1, it has 4 O at 1.75 to 1.78 Å, where B had 4 O at 1.45 to 1.51 Å. At a charge of −1, it has 3 O at 1.88 to 2.04 Å, where B had 4 O at 1.45 to 1.51 Å (of which 1 O is now 2.38 Å away), and lies 0.4 Å off the site, and one O atom has moved 1.5 Å off its site.", "HSE06 often makes so wide a gap too narrow, by a few tenths of an eV or, in the widest, by over 2 eV, so levels may lie further from one edge or both than is given, and one just inside the true gap may be missed."], "on_the_method": {"known_error": "Twenty donors' levels were 0.13 eV from measured ones on average, but the eight deeper than 0.1 eV were 0.3 off and the worst 1.2."}}, "run_times": {"this_property": ["Our DFT code, r²SCAN single point (74 atoms, 15 k-points): 25 s on 16 vCPUs (Intel Xeon).", "Our DFT code, HSE06 single point with band energies (74 atoms, 9 k-points, bands at 1 k-point): 3.9 min on 32 vCPUs (Intel Xeon).", "Our DFT code, r²SCAN single point with band energies (74 atoms, 30 k-points, bands at 4 k-points): 21 s on 16 vCPUs (Intel Xeon).", "Our DFT code, r²SCAN DFPT Γ-point phonons, permittivity and Born charges with their ground state (74 atoms, 15 k-points, further k-points of its own for the field's response): 6.8 min on 16 vCPUs (Intel Xeon).", "pydefect, finite-size charge corrections, 13 runs: 2 to 4 s each on 4 vCPUs, summing to 32 s.", "Its runs, timed or not, include those on the perfect crystal, and the semilocal search for the defect's structures."]}}